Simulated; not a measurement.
{"material": "amorphous Sb₄₅Se₅₅", "family": "infrared chalcogenide glasses", "design": {"base": "Se", "second": "Sb", "second_percent": 45, "third": null, "third_percent": 0, "fourth": null, "fourth_percent": 0}, "nominal_atomic_percent": {"Sb": 45.0, "Se": 55.0}, "method": "One cell of this glass, which learned potentials quenched from the melt and DFT then relaxed. One cell's values scatter about the glass's. The melts were cooled under a load, which was chosen to bring six trial glasses near their measured densities. So fast a quench leaves more disorder than a real glass has, and the composition may really crystallise or unmix. VASP then calculated the cells in r²SCAN+rVV10 at one k-point, without spin. A cell counts as relaxed if no force is over 0.15 eV/Å. A learned potential proposes how the ions follow a strain or a field, and directions in which it slides are pinned. That can leave one cell's modulus a fifth too high. The moduli are Voigt's averages, an upper bound. Neighbours are counted within 0.4 Å of the sum of their covalent radii but not across four-membered rings, and their means are over the atoms. The mean bond length averages each kind of bond's median. The formation energy is from the elements' crystals and molecules, whose runs had their own cutoff and k-meshes, with no correction. The electrons' responses are plain r²SCAN's. The spectrum is of independent electrons on a finer mesh, with the empty bands raised by HSE06's shift. Tauc's line is fitted where α is 100,000 to 400,000 per cm. The index is at 1550 nm, from that spectrum alone. The index leaves out the defects' absorption, below the Tauc gap or under 0.25 eV in r²SCAN. A nearly gapless cell's index can be a fifth from the others'.", "check_against_measurements": {"summary": "Against measurements on chalcogenide films and glasses, this method's mean error, and its root-mean-square error in a change, were: density 3% low and 4% (32 cases, and 1 with no value); Young's modulus 14% low and 20% (32 cases); index 7% high and 11% (18 cases); dielectric constant κ 4% high and 24% (8 cases, and 2 with no value); Tauc gap 22% low and 29% (27 cases). Over amorphous materials of all sorts, they were 1% high and 2% for 50 bond lengths, and 1% high and 13% for 53 coordination numbers. Between like materials the Tauc gap did no better than predicting no change. There were too few cases to judge dielectric constant κ. No formation energy or thermal conductivity was compared.", "properties": {"density": {"bar": "met", "least_change_taken_as_resolved": "10%"}, "Young's modulus": {"bar": "missed, with an error in a change of 20%, against a bar of 13% and 44% for predicting no change", "least_change_taken_as_resolved": "22%"}, "refractive index": {"bar": "missed, with an error in a change of 11%, against a bar of 3.5% and 22% for predicting no change", "least_change_taken_as_resolved": "13%"}, "mean bond length": {"bar": "missed, with an error in a change of 2.7% among films, against a bar of 2% and 22% for predicting no change", "least_change_taken_as_resolved": "4%"}, "mean coordination number": {"bar": "missed, with an error in a change of 13% (15% among films), against a bar of 10% and 69% for predicting no change", "least_change_taken_as_resolved": "17%"}}, "failed": {"Tauc gap, between like materials": "an error in a change of 29%, against a bar of 9% and 24% for predicting no change"}}, "atoms_in_the_cell": {"Sb": 46, "Se": 56}, "density_g_per_cm3": 5.092, "youngs_modulus_gpa": 14.47, "mean_coordination": 2.529, "mean_bond_length_angstrom": 2.66, "formation_energy_ev_per_atom": -0.143, "bulk_modulus_gpa": 13.73, "shear_modulus_gpa": 5.463, "failures": [], "structure_from_the_learned_potential": {"cubic_cell_side_angstrom": 14.6, "positions_angstrom": {"Sb": [[13.999, 9.908, 0.131], [11.386, 11.644, 10.285], [13.366, 5.239, 4.248], [12.202, 7.841, 6.993], [13.324, 8.862, 10.461], [11.656, 14.317, 1.485], [14.216, 5.486, 12.091], [4.894, 1.793, 13.991], [6.797, 5.15, 10.144], [10.629, 4.898, 3.26], [0.476, 5.861, 2.002], [2.246, 10.815, 8.482], [6.828, 13.402, 12.079], [3.068, 7.015, 7.958], [13.204, 11.678, 4.015], [0.962, 0.635, 7.785], [2.517, 7.957, 5.169], [13.462, 2.723, 14.386], [8.171, 10.326, 9.002], [2.342, 0.992, 1.862], [13.747, 13.062, 8.362], [6.48, 7.985, 10.552], [4.892, 5.621, 3.073], [8.805, 13.2, 6.902], [2.997, 10.301, 0.835], [5.29, 13.935, 5.957], [5.381, 5.364, 7.526], [8.451, 3.758, 6.36], [8.166, 7.839, 3.024], [3.227, 13.41, 11.229], [10.157, 14.235, 10.665], [13.622, 3.98, 8.547], [2.887, 3.363, 9.44], [9.116, 10.024, 0.133], [2.12, 12.395, 4.238], [7.078, 7.583, 6.695], [14.091, 13.667, 12.353], [10.366, 3.437, 12.337], [10.967, 7.329, 12.995], [3.143, 5.957, 11.391], [8.495, 1.099, 0.387], [8.51, 2.091, 8.766], [4.399, 3.155, 5.852], [9.917, 10.637, 4.065], [6.063, 6.924, 14.139], [6.047, 11.289, 3.513]], "Se": [[13.432, 7.827, 4.721], [12.385, 11.799, 12.876], [10.325, 11.17, 7.651], [3.434, 13.1, 8.629], [12.328, 11.484, 1.524], [0.507, 11.494, 6.652], [1.175, 1.555, 10.236], [9.33, 10.352, 11.311], [1.499, 4.464, 7.48], [11.855, 5.275, 7.093], [10.988, 12.975, 4.669], [13.383, 1.963, 7.012], [2.987, 0.148, 4.957], [12.785, 5.797, 14.285], [10.459, 0.368, 8.083], [0.405, 11.575, 10.213], [8.067, 2.238, 12.683], [0.34, 3.131, 1.945], [6.587, 9.373, 0.415], [5.009, 8.025, 4.25], [1.816, 4.766, 13.298], [9.047, 5.634, 12.957], [8.685, 11.756, 2.049], [5.163, 0.624, 11.192], [7.262, 12.939, 8.994], [8.75, 7.381, 8.664], [10.289, 2.797, 4.796], [2.136, 5.586, 4.124], [12.538, 0.726, 11.057], [13.968, 0.076, 0.275], [3.878, 6.562, 0.881], [4.479, 1.8, 8.089], [10.254, 8.116, 1.483], [9.593, 6.748, 4.918], [11.25, 2.495, 1.101], [7.758, 10.607, 5.509], [5.13, 4.386, 12.018], [6.296, 14.145, 0.073], [11.705, 6.746, 10.582], [14.457, 7.912, 8.351], [10.33, 3.665, 9.759], [1.328, 11.316, 13.706], [7.38, 5.664, 1.872], [6.658, 13.785, 3.757], [3.584, 12.61, 1.942], [4.46, 11.402, 5.715], [0.98, 9.462, 2.29], [0.567, 7.922, 12.074], [4.266, 8.158, 12.315], [2.512, 0.823, 13.851], [14.428, 13.89, 3.759], [10.068, 13.875, 14.031], [6.7, 2.295, 5.057], [4.497, 2.346, 2.031], [5.195, 8.852, 8.342], [4.966, 11.598, 12.071]]}}, "structure_relaxed_by_dft": {"cubic_cell_side_angstrom": 14.841, "positions_angstrom": {"Sb": [[14.281, 10.177, 0.172], [11.495, 11.764, 10.514], [13.661, 5.156, 4.279], [12.452, 7.654, 7.132], [13.516, 8.985, 10.724], [11.858, 14.542, 1.576], [14.369, 5.536, 12.493], [4.851, 1.819, 14.326], [7.133, 5.866, 10.798], [10.905, 4.856, 3.29], [0.364, 5.697, 1.86], [2.47, 11.092, 8.29], [6.761, 13.71, 12.15], [3.283, 7.358, 7.954], [13.52, 11.605, 3.952], [1.08, 0.369, 8.119], [2.665, 7.865, 5.114], [13.813, 2.516, 14.758], [8.026, 10.587, 9.208], [2.328, 0.556, 1.847], [14.098, 13.218, 9.318], [6.116, 8.429, 10.965], [4.854, 5.477, 3.093], [8.975, 13.389, 6.872], [3.041, 10.818, 0.736], [5.185, 14.467, 5.983], [5.464, 5.479, 7.992], [8.776, 3.915, 6.502], [8.34, 7.837, 2.963], [3.152, 13.708, 11.386], [10.355, 14.456, 10.699], [14.058, 3.818, 8.713], [3.018, 3.543, 9.565], [9.281, 9.73, 14.574], [2.163, 12.644, 4.449], [7.045, 7.617, 6.767], [14.197, 14.091, 12.083], [10.522, 3.549, 12.555], [10.877, 7.569, 13.302], [3.253, 6.156, 11.638], [8.681, 1.117, 0.305], [8.768, 2.13, 8.881], [4.566, 3.52, 6.015], [9.976, 10.732, 4.043], [6.145, 6.862, 14.504], [6.379, 11.754, 3.528]], "Se": [[13.785, 7.707, 4.868], [12.644, 12.165, 12.945], [10.247, 11.294, 7.904], [3.648, 13.352, 8.832], [12.465, 11.595, 1.506], [0.714, 12.014, 6.663], [1.342, 1.667, 10.402], [9.164, 10.9, 11.528], [1.556, 4.589, 7.645], [12.289, 5.062, 7.179], [11.355, 12.793, 4.85], [13.842, 1.786, 7.182], [2.81, 0.31, 4.904], [13.177, 5.536, 14.827], [10.684, 0.415, 8.191], [0.878, 11.414, 10.363], [8.295, 2.237, 12.807], [0.401, 3.031, 2.044], [6.829, 9.297, 0.516], [5.174, 7.818, 4.255], [1.86, 4.684, 13.3], [9.107, 5.713, 13.196], [8.751, 11.94, 2.149], [5.093, 0.69, 11.307], [7.202, 13.543, 8.658], [8.623, 7.933, 8.912], [10.461, 2.789, 4.919], [2.237, 5.499, 4.212], [12.399, 1.048, 11.445], [14.112, 14.724, 0.342], [3.911, 6.533, 0.942], [4.439, 1.939, 8.113], [10.475, 8.114, 1.475], [9.866, 6.688, 4.826], [11.522, 2.414, 1.151], [7.83, 10.872, 5.594], [5.284, 4.599, 12.205], [6.478, 14.454, 14.759], [11.671, 7.136, 10.769], [14.598, 8.104, 8.529], [10.418, 3.847, 9.945], [1.233, 11.748, 13.977], [7.454, 5.64, 1.938], [6.877, 14.241, 3.998], [3.807, 13.028, 1.882], [4.568, 11.952, 5.824], [1.109, 9.801, 2.224], [0.493, 7.932, 12.36], [4.263, 8.242, 12.902], [2.568, 0.747, 14.015], [14.578, 13.904, 3.899], [10.227, 14.068, 14.348], [6.883, 2.694, 5.184], [4.469, 2.016, 2.085], [5.145, 9.22, 7.554], [4.9, 11.916, 12.318]]}}, "run_times": ["melt and quench on a learned NEP in LAMMPS, and an anneal on PET-MAD-S 1.6, 6 runs (98 to 102 atoms): 977 to 1,271 s each on 4 vCPUs (AMD EPYC).", "r²SCAN+rVV10 relaxation in VASP, 6 runs (98 to 102 atoms): 710 to 2,126 s each on 16 vCPUs (AMD EPYC, Intel Xeon).", "r²SCAN response to a field in VASP, 4 runs (98 to 102 atoms): 1,260 to 3,046 s each on 16 vCPUs (AMD EPYC, Intel Xeon).", "r²SCAN+rVV10 force constants in VASP, 4 runs (98 to 102 atoms): 444 to 762 s each on 16 vCPUs (AMD EPYC, Intel Xeon).", "r²SCAN+rVV10 elastic constants in VASP, 6 runs (98 to 102 atoms): 619 to 2,160 s each on 16 vCPUs (AMD EPYC, Intel Xeon).", "HSE06 levels in VASP, 4 runs (98 to 102 atoms): 170 to 281 s each on 16 vCPUs (AMD EPYC).", "r²SCAN optical spectrum in VASP, 4 runs (98 to 102 atoms): 581 to 707 s each on 16 vCPUs (AMD EPYC)."]}